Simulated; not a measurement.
{"property": "migration barrier, by several methods", "host": "SnO2", "host_structure": "rutile", "defect": "interstitial Li", "charge": 1, "unpaired_electrons": 0, "definition": "The highest point of the lowest path that was found on which the guest can travel without end in at least one direction, counted from the defect's lowest form (a form is a relaxed local minimum), at a fixed charge and spin. As for diffusion in equilibrium, the path needn't pass through that form, though a guest that starts there has to get out of it first. The guest may take a host atom's site while that atom stays beside it (within 3.3 Å for the lowest form, unless the path has a lower one, and about 4.7 Å on the way, or 0.3 Å more in the larger cell). It leaves out the energy to form the defect, and any trapping at others. That path is r²SCAN's, for travel along [0 0 1]. Only this charge was tried. It needn't be the stable one at a given Fermi level.", "in_every_method": "The structures are r²SCAN's, in fixed supercells on the host's r²SCAN lattice, and the other methods' values are at those. A method shares the doubts of those that it builds on. There is no zero-point, thermal or spin–orbit term, and the two functionals have no added dispersion term. The values are for supercells with no spin polarisation, and a state with opposite moments on two parts of the defect can be lower. A charged cell has a uniform background, and no correction, which would nearly cancel in a barrier.", "check_against_measurements": "The only measured barriers of interstitials in oxides were of H, Li and He in TiO₂, SnO₂ and In₂O₃. The methods agreed far better with each other than with those. The search can miss a lower form or path, which no later method would mend, and a measured barrier can include trapping or be along a harder direction.", "methods": [{"method": "r²SCAN", "program": "dft", "how": "Plane-wave PAW DFT, on the host's r²SCAN lattice, with the supercell fixed and all atoms free. Forms were relaxed from many starts and joined by climbing-image elastic bands, in r²SCAN at 420 eV, in 72 sites with one mean-value k-point. The search then went on from its low forms and hops in 270 sites with one mean-value k-point. In all it took 52 relaxations and 26 bands in r²SCAN. r²SCAN's barrier is from single points on the deciding structures, at 520 eV with 2×2×2 k-points. Those runs were made earlier, and aren't among the times below.", "known_error": "It missed 5 measured barriers in oxides by 0.42 eV on average (at worst 1.16 too low).", "barrier_eV": 0.13}, {"method": "HSE06", "program": "dft", "how": "r²SCAN's value, plus the change from r²SCAN to HSE06 in self-consistent single points, in 72 sites at 520 eV with one mean-value k-point.", "known_error": "It missed 5 measured barriers in oxides by 0.44 eV on average (at worst 1.17 too low).", "barrier_eV": 0.15}, {"method": "RPA+ on r²SCAN's orbitals", "program": "dft", "how": "r²SCAN's value, plus the change from r²SCAN to exact exchange with random-phase correlation and a local short-range correction, evaluated once on r²SCAN's orbitals. That is for the whole cell of 72 sites at 500 eV, without the cores' correlation, at the one k-point (½, ½, 0).", "known_error": "It missed 5 measured barriers in oxides by 0.47 eV on average (at worst 1.16 too low). Another k-point moved its change by up to 0.24 eV in a test with a small gap, and by 0.03 or less in four others.", "barrier_eV": 0.13, "each_run_with_its_scf": ["16.8 minutes on 32 vCPUs, with 20 GiB", "14.5 minutes on 32 vCPUs, with 20 GiB"]}, {"method": "RPA+ on HSE06's orbitals", "program": "dft", "how": "HSE06's value, plus the change from HSE06 to exact exchange with random-phase correlation and a local short-range correction, evaluated once on HSE06's orbitals. That is for the whole cell of 72 sites at 500 eV, without the cores' correlation, at the one k-point (½, ½, 0).", "known_error": "It missed 5 measured barriers in oxides by 0.47 eV on average (at worst 1.16 too low). Other k-points moved its change by up to 0.05 eV in five hops in Si and Ge.", "barrier_eV": 0.13, "each_run_with_its_scf": ["19.8 minutes on 32 vCPUs, with 28 GiB", "17.7 minutes on 32 vCPUs, with 28 GiB"]}, {"method": "CCSD(T) embedded in RPA+", "program": "dft", "how": "The value in RPA+ on HSE06's orbitals, plus the change when coupled cluster with singles, doubles and perturbative triples replaces it for 50 electrons on and around 1 Li and 6 O, in the same cell and at the same k-point. It keeps about 8 to 11 virtual natural orbitals for each occupied one, with an MP2 correction for more. The rest of the crystal stays in RPA+.", "known_error": "It missed 5 measured barriers in oxides by 0.46 eV on average (at worst 1.13 too low). A larger region or more virtual orbitals moved it by up to 0.03 eV in five simple closed-shell hops.", "barrier_eV": 0.14, "each_run_with_its_scf_and_rpa": ["39.2 minutes on 32 vCPUs, with 32 GiB", "38.8 minutes on 32 vCPUs, with 29 GiB"]}], "warnings_in_those_runs": {"correlation_precision": "With these settings, the correlated method runs partly below double precision."}, "structures": {"about": "r²SCAN's places in the smaller cell, in Å, of the atoms near the change, at the minimum and then at the saddle, where like atoms are paired by nearness. The saddle needn't lie beside the minimum, so the arrows needn't show a single hop, and an atom's periodic image may be nearer to the guest than the place that is shown. A star marks CCSD(T)'s region.", "unit_cell_ang": [[4.76, 0.0, 0.0], [0.0, 4.76, 0.0], [0.0, 0.0, 3.2]], "supercell_ang": [[9.52, 0.0, 0.0], [0.0, 9.52, 0.0], [4.76, 4.76, 9.601]], "atoms": ["Li* 0.00 0.00 0.00 → 0.00 0.00 0.79", "O* 0.91 1.42 0.75 → 1.00 1.51 0.79", "O* -0.91 -1.42 0.75 → -1.00 -1.52 0.79", "O* 1.42 -0.91 -0.76 → 1.38 -0.84 -0.72", "O* -1.42 0.91 -0.76 → -1.38 0.84 -0.72", "O* 1.46 -0.90 2.36 → 1.38 -0.84 2.30", "O* -1.46 0.90 2.36 → -1.38 0.84 2.31", "Sn 2.50 0.02 0.82 → 2.55 0.05 0.79", "Sn -2.50 -0.02 0.82 → -2.55 -0.05 0.79", "Sn 0.02 -2.50 -0.83 → 0.00 -2.42 -0.82", "Sn -0.02 2.50 -0.83 → 0.00 2.42 -0.82", "Sn 0.00 2.37 2.39 → 0.00 2.42 2.41", "Sn 0.00 -2.37 2.39 → 0.00 -2.42 2.41", "O 0.90 1.46 -2.37 → 0.92 1.48 -2.40", "O -0.90 -1.46 -2.37 → -0.92 -1.48 -2.40"]}, "run_times": ["r²SCAN single point, in the DFT code, 2 runs (73 atoms): 8 to 9 s each on 16 vCPUs (AMD EPYC).", "HSE06 single point, in the DFT code, 2 runs (73 atoms): 30 to 34 s each on 16 vCPUs (AMD EPYC).", "RPA+ single point on r²SCAN's orbitals, in the DFT code, 2 runs (73 atoms): 871 to 1,006 s each on 32 vCPUs (AMD EPYC).", "RPA+ single point on HSE06's orbitals, in the DFT code, 2 runs (73 atoms): 1,061 to 1,191 s each on 32 vCPUs (AMD EPYC).", "CCSD(T) within RPA+ single point on HSE06's orbitals, in the DFT code, 2 runs (73 atoms): 2,330 to 2,355 s each on 32 vCPUs (AMD EPYC)."]}